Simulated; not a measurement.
{"formula": "Na2CuHgBr6", "space_group": "P1", "property": "orbital make-up of the electronic states", "method": {"name": "r²SCAN+U+rVV10 (U = 3 eV on Cu), with Löwdin's projections of the states", "program": "our DFT code", "known_error": "In our tests on eleven compounds of Cr to Ni, VASP's U, which acts on other orbitals than our DFT code's, gave the d states 1 to 9 points more of the valence edge, in one made the lowest empty state another band's, and moved the d states' centre up by up to 0.4 eV and the anion's p down by up to 0.6 in the five where those were compared, while another choice of orbitals often changes a share by 10 to 60% of itself."}, "notes": ["Our DFT code projects the states on free atoms' orbitals, made orthogonal by Löwdin's method, and our own script averages over energy, so counts and shares are approximate.", "A shell's centre is the mean energy of the middle 80% of its filled states, over all its element's atoms, and its marks are the means around their 10% and 90% points. Its count includes its share of the bonds, so a formally empty shell has one too.", "Energies are from the valence-band top, and states are counted down to −12 eV, or −17 for Hg 5d and Br 4p. A shell may have gaps between its marks, so its centre is a mean and needn't be a level. Weight in a distant band can pull a mark far out, and the centre too.", "The U lowers the filled states of the shell that it acts on and raises the empty ones, so these figures depend on its size.", "The shares of the highest filled and the lowest empty state are means over any states that are degenerate with them. Those within 0.3 eV can differ, since a flatter band nearby can outweigh that state.", "The rest of the states lies in shells that aren't named, such as most elements' outer s, or in no orbital, as between the atoms. Most metals' empty p shells aren't projected on, so their neighbours' counts and shares take in part of that weight.", "These states are calculated without spin–orbit coupling, which would split Br 4p and Hg 5d.", "The remaining notes are on the crystal's structure and ground state.", "In our tests on five chlorides and bromides, the gap in r²SCAN with a U was up to 1.5 eV too narrow.", "r²SCAN+U+rVV10 can choose the wrong magnetic order, or give one to a crystal that really has none."], "caution": "The crystal's structure or ground state is in some doubt; see the notes after the results.", "structure": {"cell": {"a": 6.845, "b": 7.101, "c": 7.303, "alpha": 67.04, "beta": 64.49, "gamma": 64.53}, "sites": [["Na", "1a", 0, 0, 0], ["Na", "1a", 0.4579, 0.5271, 0.5273], ["Cu", "1a", 0.6723, 0.6806, 0.9511], ["Hg", "1a", 0.1819, 0.2007, 0.4248], ["Br", "1a", 0.3119, 0.6016, 0.1703], ["Br", "1a", 0.407, 0.0962, 0.6681], ["Br", "1a", 0.5852, 0.8982, 0.1855], ["Br", "1a", 0.7614, 0.4358, 0.7479], ["Br", "1a", 0.9143, 0.2946, 0.2284], ["Br", "1a", 1.0073, 0.7936, 0.7197]], "relaxed_in": "r²SCAN+U+rVV10 (U = 3 eV on Cu)", "starting_structure": "a calculated one from the Alexandria database"}, "values": {"filled_shells": {"Cu 3d": {"electrons_per_atom": 9.5, "centre_eV": -3.31, "lower_mark_eV": -4.4, "upper_mark_eV": -1.7}, "Hg 5d": {"electrons_per_atom": 9.9, "centre_eV": -5.96, "lower_mark_eV": -6.5, "upper_mark_eV": -4.8}, "Br 4p": {"electrons_per_atom": 5.6, "centre_eV": -1.68, "lower_mark_eV": -3.7, "upper_mark_eV": -0.5}}, "shares_within_0.3_eV_of_the_valence_band_top_percent": {"Br 4p": 90, "Cu 3d": 6, "Hg 5d": 3, "the rest": 1}, "shares_within_0.3_eV_of_the_conduction_band_bottom_percent": {"Br 4p": 54, "Cu 3d": 41, "Hg 5d": 1, "the rest": 4}, "shares_of_the_highest_filled_state_percent": {"Br 4p": 87, "Cu 3d": 8, "Hg 5d": 4, "the rest": 1}, "shares_of_the_lowest_empty_state_percent": {"Br 4p": 54, "Cu 3d": 40, "Hg 5d": 2, "the rest": 4}}, "ground_state": {"method": "r²SCAN+U+rVV10", "program": "our DFT code", "energy_above_hull_meV_per_atom": 53, "magnetic_order": "antiferromagnetic"}, "notes_on_the_results": {"notes": ["The remaining notes are on the crystal's structure and ground state.", "The electrons with a U may settle in several states, and this is the lowest that a search found in this cell."]}, "run_times": {"this_property": ["Our DFT code, r²SCAN+U+rVV10 single point with density of states (20 atoms, 75 k-points, 405-point k-mesh for the density of states, spin-polarised): 8.7 min on 16 vCPUs (Intel Xeon)."]}}